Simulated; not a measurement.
{"series": "The size of Nb on a site of Co in metals", "what_changes": "the host", "about": "These values are gathered from the members' own records, and the series may have further members that aren't given here. A pair of members is compared in the methods that have both. The methods disagree on it if two put it in opposite orders, each by more than any stated margin, and it's otherwise too close to tell if one is within that margin. Signs are counted likewise. A percentage is null where the mean size is within the margin. Agreement between methods doesn't show that they're right.", "quantities": [{"quantity": "the relaxation volume, in Å³", "methods_and_checks": ["Plane-wave PAW DFT, from supercells' stresses, with each method on its own lattice. On about 4×4×4 k-points the main method (PBEsol, or RPBE in Fe, Co and Ni) missed 63 measured volumes of solutes and vacancies in elemental metals by just over 25% of their mean size on average, with every clear sign right, which narrowly fails a mark that was set beforehand. It was worst in iron and for both vacancies that were checked, whose contractions came out about twice the measured ones. No compound was checked. The series' departures from straight lines depend on the k-mesh, and are unsure."], "members": [{"member": "B20 CoSi", "PBEsol": 13.0, "r²SCAN": 14.7, "RPBE": 13.8}, {"member": "fluorite-type CoSi2", "PBEsol": 12.4, "r²SCAN": 13.0, "RPBE": 13.2}], "agreement": {"margin": 0.7, "all methods": {"on_each_member's_sign": {"agree": 2, "disagree": 0}, "on_each_pair's_order": {"agree": 0, "disagree": 0, "too_close_to_tell": 1}}, "r²SCAN against PBEsol": {"on_each_member's_sign": {"agree": 2, "disagree": 0}, "on_each_pair's_order": {"agree": 0, "disagree": 0, "too_close_to_tell": 1}, "mean_difference": 1.15, "mean_absolute_difference_as_percent_of_the_mean_size": 9.1, "mean_absolute_difference_in_changes_between_members_as_percent_of_their_mean_size": null}, "RPBE against PBEsol": {"on_each_member's_sign": {"agree": 2, "disagree": 0}, "on_each_pair's_order": {"agree": 0, "disagree": 0, "too_close_to_tell": 1}, "mean_difference": 0.8, "mean_absolute_difference_as_percent_of_the_mean_size": 6.3, "mean_absolute_difference_in_changes_between_members_as_percent_of_their_mean_size": null}}}]}